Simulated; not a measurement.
{"formula": "C8HCsN4O2", "space_group": "P-1", "property": "refractive index and optical absorption", "method": {"name": "r²SCAN+rVV10 by independent particles, moved to HSE06's gap, without excitons, local fields, phonons or spin–orbit coupling", "program": "dft", "known_error": "In our tests on 54 crystals with direct gaps over 1.2 eV, it missed the refractive index measured below the gap by 3% on average, while Abbe numbers were about a quarter too high, and absorption near the edge was often only half the measured."}, "notes": ["Local fields, which are strong in a molecule or a molecular ion, would lower the index most along its bonds, and can halve the birefringence, though they hardly changed a carbonate's.", "The onsets share the error of HSE06's gap. In our tests on 150 semiconductors to which it gave 1 to 4 eV, HSE06 missed the measured gap by 0.3 eV on average, and was up to about 1 eV too narrow in ionic ones.", "Coordinates of k are in the reciprocal axes of the conventional cell.", "The remaining notes are on the crystal's structure and ground state.", "The gap in r²SCAN+rVV10 is typically 20 to 30% too narrow, by our tests."], "caution": "Some of these results are doubtful; see the notes after them.", "structure": {"cell": {"a": 5.764, "b": 9.139, "c": 9.449, "alpha": 111.22, "beta": 89.49, "gamma": 101.67}, "sites": [["Cs", "2i", 0.1181, 0.2826, 0.0066], ["C", "2i", 0.2065, 0.3638, 0.456], ["C", "2i", 0.2571, 0.9294, 0.5864], ["C", "2i", 0.2934, 0.7377, 0.3568], ["C", "2i", 0.3514, 0.4683, 0.719], ["C", "2i", 0.3651, 0.3636, 0.5685], ["C", "2i", 0.4191, 0.0886, 0.2519], ["C", "2i", 0.4462, 0.8553, 0.6094], ["C", "2i", 0.4755, 0.7379, 0.4711], ["O", "2i", 0.1841, 0.0421, 0.678], ["O", "2i", 0.2603, 0.6544, 0.2225], ["N", "2i", 0.0792, 0.3618, 0.3606], ["N", "2i", 0.1712, 0.8529, 0.435], ["N", "2i", 0.3044, 0.0369, 0.1374], ["N", "2i", 0.3302, 0.5545, 0.8412], ["H", "2i", 0.041, 0.8867, 0.3871]], "relaxed_in": "r²SCAN+rVV10", "starting_structure": "a calculated one from the Materials Cloud three-dimensional crystals database, as copied in the data set Massive Atomic Diversity"}, "values": {"refractive_index_at_long_wavelengths": 1.9, "electronic_permittivity": 3.61, "refractive_index_at_589_nm": 2.15, "refractive_index_at_589_nm_by_polarisation": {"at 44° from b": 1.53, "at 38° from c": 2.03, "at 49° from b": 2.73}, "birefringence_at_long_wavelengths": 0.697, "birefringence_at_589_nm": 1.194, "abbe_number": null, "onset_of_direct_absorption_at_1_per_μm_eV": 2.46, "onset_above_band_gap_eV": 0.04, "onset_of_direct_absorption_at_10_per_μm_eV": 2.46, "direct_absorption_at_589_nm_per_μm": 0, "efficiency_of_an_ideal_solar_cell_0.5_μm_thick_by_direct_absorption_percent": 11.1}, "ground_state": {"method": "r²SCAN+rVV10", "program": "dft", "energy_above_hull_meV_per_atom": 283, "magnetic_order": "none"}, "notes_on_the_results": {"notes": ["Every transition is moved up by 0.66 eV, which makes the least direct gap 2.46 eV, as in HSE06. The band gap in HSE06 is 2.43 eV, and without phonons nothing is absorbed between the two.", "The transition across r²SCAN+rVV10's least direct gap, at a point near k = (0, 0.2, −0.53), is weak: its Kane energy 2|p|²/m is 0.34 eV, as a mean over polarisations. The first transition at that point whose mean Kane energy is 1 eV or more lies 2.62 eV higher. But absorption is strong just above that gap, so the transition across the least direct gap doesn't describe the edge.", "Some polarisation reaches 1 per μm at 2.46 eV, but from 3.32 to 4.47 eV none does, and only at 4.53 eV do they all. The first polarisation lies at 40° from a and the last at 22° from c, 84° apart. In between, the strongest absorption falls back to 0.00 per μm, at 3.36 eV.", "Up to 9 eV, the mean ε₂, smoothed by 0.1 eV, has 7 peaks, of which the lowest in energy and the most prominent are 4.1 at 2.7 eV, 3.7 at 5.1 eV, 3.8 at 6.0 eV and 2.4 at 7.8 eV.", "The mean index rises by 0.3646 from 656 to 486 nm, for an Abbe number of 3.2, which doesn't count, since the crystal absorbs at or near those wavelengths.", "Sunlight (AM1.5G) offers 7.2 mA/cm² above the band gap of 2.43 eV, of which a film 500 nm thick on a mirror, with no reflection at its front, absorbs 5.7. With only the radiative loss of a perfect absorber with that gap, a film's efficiency would be 11.1%.", "A weaker band lies below the main absorption, and the onset at 1 per μm may be either's."]}, "run_times": {"this_property": ["HSE06 single point with band energies (32 atoms, 24 k-points, bands at 6 k-points): 14 s on 32 vCPUs (AMD EPYC).", "r²SCAN+rVV10 single point with independent-particle optics (32 atoms, 45 k-points, 171 bands, k·p interpolation between the k-points): 65 s on 16 vCPUs (Intel Xeon).", "r²SCAN+rVV10 single point with independent-particle optics (32 atoms, 45 k-points, 1 k-point for the optics, 46 empty bands): 28 s on 16 vCPUs (Intel Xeon).", "Together these used 32 vCPU-minutes."]}}